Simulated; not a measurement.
{"formula": "CdSc2S4", "space_group": "Fd-3m", "property": "relaxed structure and ground state", "method": {"name": "optB86b-vdW", "program": "VASP 6.6.1", "in_general": "The crystal is relaxed with density functional theory in VASP, a plane-wave PAW code, using optB86b-vdW, a nonlocal van der Waals functional, with spin. DFT starts from a learned potential's guess (PET-MAD or PET-OMat) where that lies near the starting structure, and from the starting structure too where the guess goes far. A few collinear magnetic orders are tried wherever a moment survives, and the relaxation keeps the starting symmetry unless such an order lowers it. All this is at 0 K, for perfectly ordered crystals, without zero-point energy, spin–orbit coupling or a Hubbard U. VASP gives the energies, forces and stresses, and our own optimiser moves the atoms and the cell, with the stress corrected for the finite cutoff."}, "structure": {"origin_choice": 2, "cell": {"a": 10.736}, "sites": [["Cd", "8a", 0.125, 0.125, 0.125], ["Sc", "16d", 0.5, 0.5, 0.5], ["S", "32e", 0.2603, 0.2603, 0.2603]], "relaxed_in": "optB86b-vdW", "starting_structure": "a calculated one from the Materials Project", "before_relaxation": {"space_group": "Fd-3m", "origin_choice": 2, "cell": {"a": 10.79}, "sites": [["Cd", "8a", 0.125, 0.125, 0.125], ["Sc", "16d", 0.5, 0.5, 0.5], ["S", "32e", 0.2603, 0.2603, 0.2603]]}}, "values": {"volume_Å3_per_atom": 22.1, "density_g_per_cm3": 3.55, "formation_energy_eV_per_atom": -1.659, "band_gap_eV": 0.9, "least_direct_gap_eV": 0.9, "magnetic_order": "none"}, "notes_on_the_results": {"notes": ["Relaxed CdSc₂S₄: space group Fd-3m, 14 atoms in the primitive cell, 22.10 Å³ per atom, 3.55 g/cm³", "Neighbours: Cd has 4 S at 2.52 Å [CdS₄ tetrahedron]. Sc has 6 S at 2.58 Å [ScS₆ octahedron, angles 85 to 95°]. S has 1 Cd at 2.52 Å and 3 Sc at 2.58 Å. The shortest Sc–Sc distance is 3.80 Å.", "Formation energy: −1.659 eV per atom, from hcp Cd (space group P6_3/mmc), hcp Sc (space group P6_3/mmc) and orthorhombic S₈ (space group Fddd).", "Magnetism: no moments survive from a start with parallel spins.", "Band gap (optB86b-vdW): 0.90 eV, direct, at Γ."]}, "run_times": {"this_calculation": ["VASP, optB86b-vdW single point, 2 runs (14 atoms): 48 s (16 k-points, spin-polarised, light settings) and 79 s (4×4×4 k-mesh) on 16 vCPUs (AMD EPYC).", "The learned potential PET-OMat, finite-difference Hessian to precondition DFT's relaxation (14 atoms): 18 s on 4 vCPUs (AMD EPYC).", "VASP, optB86b-vdW relaxation (14 atoms, 3×3×3 k-mesh, 3 steps): 3.5 min on 16 vCPUs (Intel Xeon).", "VASP, optB86b-vdW single point with band energies (14 atoms, 4×4×4 k-mesh, bands at 34 k-points): 2.7 min on 16 vCPUs (Intel Xeon).", "Together these used 2.2 vCPU-hours."]}}